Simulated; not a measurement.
{"step": "CHC* → C2* + H*", "face": "ε-TaN(10-11)", "about": "Part of a network of reactions for the thermal atomic layer deposition of TaN on itself. The slab was cut from the crystal at rev-vdW-DF2's lattice (a = 5.210, c = 2.913 Å), and is 9.2 Å thick, with its lowest 58% of atoms held and N outermost. In rev-vdW-DF2 it had the lowest surface energy of 12 endings with the film's own formula, of 4 low-index faces that aren't polar, each in its smallest cell. In rev-vdW-DF2's tests of this slab with Cl, CO and an adatom, a finer k-mesh than the energies' moved an energy of adsorption by up to 0.02 eV (0.7%), a wider cell (where the site was the same) by 0.006 eV (0.3%), and more held layers by 0.03 eV (1.1%), where the percentages are of those energies' mean size. Vibrations are taken on a rigid slab, so by the reduced mass the stretch of a bond to one of its N, other than H's, can be a quarter or more too low. The film is taken to be this form of the crystal, though it may grow in another, or be amorphous.", "method": "Plane-wave PAW DFT in our DFT code. rev-vdW-DF2 made the structures and vibrations, from starts that learned potentials proposed, and r²SCAN+rVV10, optB88-vdW and RPBE are single points on those structures. optB88-vdW is close kin to rev-vdW-DF2, so their agreement shows little, and RPBE has no dispersion, so it binds large fragments too weakly. A star marks what is adsorbed. Each fragment is alone in its cell on a clean face, where a film that grows is crowded and rough. Energies are electronic, with no zero-point energy unless they say so. The slab is Ta48N48, with its lowest 56 atoms held, in a cell of 1.12 nm² by 25 Å, with a dipole correction. Its k-mesh is 2×2 shifted for structures and 3×3 shifted for energies, which are extrapolated from a Gaussian smearing of 0.2 eV. Each energy had a search for lower electronic states. rev-vdW-DF2's also tested for a magnet, and the other methods have spin only where it found one. Wavenumbers are with the slab held still, so by the reduced mass the stretch of a bond to one of its atoms is too low, by up to about half where that atom is much the lighter. Reactants and products are each at their lowest found, and apart, from runs that aren't among those timed here. Atoms count as bonded within 1.22 times the sum of their covalent radii plus 0.1 Å, and hollows of different stacking aren't told apart.", "search": "The learned potential PET-MAD began 18 scans and 40 guesses with the bonds half made, and refined the lowest, which it also tried at 24 other places. Another learned potential climbed from 32 copies of the lowest tops. DFT tried 2 of the lowest paths, and a lower one may exist. Moves between sites and conformers are taken to be faster than the step. One calculator jumped between all these structures, which is the likely cause of any warning on its trajectory's energy.", "known_errors": ["Against 15 barriers of small molecules on Ru, Rh, Ir and NiAl, derived from measurements (three are those of functionals that match molecular beams, one of them RPBE), the mean absolute error was 0.41 eV (46% of the mean size) in rev-vdW-DF2, 0.50 (55%) in r²SCAN+rVV10, 0.35 (39%) in optB88-vdW and 0.16 (18%) in RPBE. On average rev-vdW-DF2 put the 7 from the gas 0.56 eV (77%) too low, the 5 splittings on the surface 0.29 eV (31%) too low and the 3 recombinations 0.28 eV (22%) too high. In rev-vdW-DF2, 29 differences between them of over 0.2 eV (0.87 on average) were 58% off, and 86% had the right sign. So rev-vdW-DF2 missed our pass mark (0.2 eV and 25%, with differences under 50% off and 85% right in sign). RPBE met it. Trends between faces are barely tested. No measured case had a halogen, a precursor or a large ligand, or was on Mo or a silicide.", "A random 162 steps were searched again on PET-MAD alone, about three times as hard and from another seed. In rev-vdW-DF2 its top was over 0.1 eV lower (about 14% of a typical barrier) in 24, and that much higher in 11. Only 10 of the lower ones were converged saddles that lead to the products, and those were at most 0.5 eV lower.", "As a test of the program alone, VASP made r²SCAN+rVV10 single points on the same structures for 1099 steps of smaller fragments without spin. Its barriers differed from our DFT code's by a mean 0.004 eV (0.6% of their mean size), and by at most 0.03."], "outcome": "The top is a saddle that was converged on DFT's forces, with a negative curvature along its mode. DFT relaxations from its two sides gave the structures before and after it. Those could stop at 0.05 eV/Å, so either may be a shelf and no true minimum.", "top_above_the_reactants_eV": {"rev-vdW-DF2": 0.94, "r²SCAN+rVV10": 0.95, "optB88-vdW": 0.91, "RPBE": 0.98, "range": "0.07 eV, 7% of their mean size (0.04 eV without RPBE)"}, "reaction_energy_eV": {"rev-vdW-DF2": -0.42, "r²SCAN+rVV10": -0.46, "optB88-vdW": -0.46, "RPBE": -0.35, "range": "0.11 eV, 26% of their mean size (0.04 eV without RPBE)", "signs": "agree"}, "rates": {"about": "By transition-state theory, at kT/h over the highest in free energy of the top and the two sides, with no tunnelling, diffusion or count of equivalent paths. Where two fragments meet, a constant is per site, and is to be multiplied by both coverages. The adsorbate's atoms vibrate harmonically on a rigid slab, with imaginary modes and those under 50 cm⁻¹ raised to that, which understates the entropy of what is loosely bound.", "°C": [200, 300, 400], "forward": {"rev-vdW-DF2_zero_point_change_to_the_top_eV": -0.13, "rev-vdW-DF2_prefactor_over_the_top_at_300_°C_per_s": "1.0e+13", "log10_rate_constant_per_s": {"rev-vdW-DF2": [4.3, 5.9, 7.0], "r²SCAN+rVV10": [4.2, 5.8, 6.9], "optB88-vdW": [4.6, 6.1, 7.2], "RPBE": [3.8, 5.5, 6.7], "range": [0.8, 0.6, 0.5], "range_without_RPBE": [0.4, 0.3, 0.3]}}, "backward": {"rev-vdW-DF2_zero_point_change_to_the_top_eV": -0.06, "rev-vdW-DF2_prefactor_over_the_top_at_300_°C_per_s": "1.1e+13", "log10_rate_constant_per_s": {"rev-vdW-DF2": [-0.8, 1.7, 3.4], "r²SCAN+rVV10": [-1.4, 1.2, 3.0], "optB88-vdW": [-0.9, 1.6, 3.3], "RPBE": [-0.6, 1.8, 3.6], "range": [0.8, 0.6, 0.6], "range_without_RPBE": [0.6, 0.5, 0.4]}}}, "in_rev-vdW-DF2": {"apart": {"CHC*": "C to 3 Ta (×2)", "C2*": "C to 3 Ta (×2)", "H*": "H to 2 Ta"}, "along_the_path": {"before": {"eV_against_the_top_on_the_structures_mesh": -0.59, "parting_C2–H3_Å": 1.12, "bonded": "C to 3 Ta (×2)"}, "top": {"eV_against_the_top_on_the_structures_mesh": 0.0, "parting_C2–H3_Å": 1.67, "bonded": "C to 3 Ta (×2); H to 1 Ta"}, "after": {"eV_against_the_top_on_the_structures_mesh": -1.1, "parting_C2–H3_Å": 3.46, "bonded": "C to 3 Ta (×2); H to 2 Ta"}}, "at_the_top": {"bonds_to_the_slab_Å": {"C1–Ta(s)": [2.12, 2.48, 2.66], "C2–Ta(s)": [2.2, 2.28, 2.39], "H3–Ta(s)": [1.87]}, "own_bonds_Å": {"C1–C2": 1.32}, "bader_charge_e": -1.62, "bader_charges_e": {"C1": -0.68, "C2": -0.71, "H3": -0.23}, "work_function_eV": {"clean": 4.28, "with_it": 4.74}, "d_band_centre_of_the_bonded_atoms_when_clean_eV": 0.9, "largest_move_of_a_slab_atom_Å": 0.16, "wavenumbers_cm-1": "897i 279 317 425 456 578 668 1455 1537", "structure_Å": "C1 0.00 0.00 0.71; C2 -0.28 -1.26 0.45; H3 -0.38 -2.73 1.25; Ta(s) 1.42 -0.80 -1.17; Ta(s) -2.02 -0.81 -0.82; Ta(s) 0.14 1.74 -0.49; Ta(s) 0.14 -3.31 -0.46"}}, "run_times": ["a search for a fragment's poses with the learned potential PET-MAD (99 atoms): 232 s on 16 vCPUs (Intel Xeon).", "a search for a step's saddles with the learned potential PET-MAD (99 atoms): 497 s on 16 vCPUs (AMD EPYC).", "rev-vdW-DF2 search for a saddle and its ends in our DFT code, with the learned potential PET-MAD choosing the steps (99 atoms): 991 s on 16 vCPUs (AMD EPYC).", "rev-vdW-DF2 relaxation of a slab in our DFT code (96 atoms): 72 s on 16 vCPUs (AMD EPYC).", "rev-vdW-DF2 single point on a slab in our DFT code, with a search for lower electronic states, 3 runs (96 to 99 atoms): 51 to 1,028 s each on 16 vCPUs (AMD EPYC, Intel Xeon).", "r²SCAN+rVV10 single point on a slab in our DFT code, with a search for lower electronic states, 2 runs (96 to 99 atoms): 388 to 514 s each on 16 vCPUs (Intel Xeon).", "optB88-vdW single point on a slab in our DFT code, with a search for lower electronic states, 2 runs (96 to 99 atoms): 78 to 135 s each on 16 vCPUs (AMD EPYC, Intel Xeon).", "RPBE single point on a slab in our DFT code, with a search for lower electronic states, 2 runs (96 to 99 atoms): 147 to 153 s each on 16 vCPUs (Intel Xeon).", "searches for saddles and their ends with a learned potential, and not DFT (99 atoms): 15 s on one shared H100.", "rev-vdW-DF2 force constants of an adsorbate by finite differences in our DFT code (99 atoms): 563 s on 16 vCPUs (AMD EPYC)."]}